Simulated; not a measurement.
{"formula": "C17H17O5P", "space_group": "P2_1", "property": "refractive index and optical absorption", "method": {"name": "r²SCAN+rVV10 by independent particles, moved to HSE06's gap, without excitons, local fields, phonons or spin–orbit coupling", "program": "dft", "known_error": "In our tests on three crystals of molecules or rare-gas atoms the refractive index was 6 to 9% too high, partly because their relaxed cells are denser than the measured ones."}, "notes": ["Local fields, which are strong in a molecule or a molecular ion, would lower the index most along its bonds, and can halve the birefringence, though they hardly changed a carbonate's.", "The onsets rest on HSE06's gap, which is too narrow in such crystals, and leave out excitons, which lower a real edge and so take back much of that error, or reverse it. In our two tests, that gap lay 0.3 and 0.4 eV above the measured edge of absorption.", "Coordinates of k are in the reciprocal axes of the conventional cell.", "The remaining notes are on the crystal's structure and ground state.", "In a crystal of molecules, the gap in r²SCAN+rVV10 was typically 35 to 45% narrower than by G₀W₀ in our tests."], "values": {"refractive_index_at_long_wavelengths": 1.8, "electronic_permittivity": 3.23, "refractive_index_at_589_nm": 1.88, "refractive_index_at_589_nm_by_polarisation": {"along b": 1.63, "at 37° from a": 1.92, "at 22° from c": 2.07}, "birefringence_at_long_wavelengths": 0.34, "birefringence_at_589_nm": 0.442, "abbe_number": 9.6, "onset_of_direct_absorption_at_1_per_μm_eV": 2.88, "onset_above_band_gap_eV": 0.02, "onset_of_direct_absorption_at_10_per_μm_eV": 3.29, "direct_absorption_at_589_nm_per_μm": 0, "efficiency_of_an_ideal_solar_cell_0.5_μm_thick_by_direct_absorption_percent": 5.8}, "structure": {"cell": {"a": 10.508, "b": 7.091, "c": 10.513, "beta": 104.83}, "sites": [["C", "2a", -0.0013, 0, 0.1122], ["C", "2a", 0.0893, 0.4295, 0.2957], ["C", "2a", 0.2426, 0.234, 0.8383], ["C", "2a", 0.2674, 0.0178, 0.4404], ["C", "2a", 0.2665, 0.0518, 0.5701], ["C", "2a", 0.2988, 0.7681, 0.0264], ["C", "2a", 0.3022, 0.2576, 0.9821], ["C", "2a", 0.322, 0.7712, 0.902], ["C", "2a", 0.3322, 0.1409, 0.375], ["C", "2a", 0.3343, 0.2075, 0.6367], ["C", "2a", 0.3419, 0.2371, 0.7754], ["C", "2a", 0.3977, 0.2979, 0.4401], ["C", "2a", 0.4007, 0.3296, 0.5709], ["C", "2a", 0.4026, 0.7598, 0.1407], ["C", "2a", 0.4471, 0.2674, 0.9987], ["C", "2a", 0.4514, 0.7712, 0.8886], ["C", "2a", 0.4701, 0.2602, 0.8736], ["H", "2a", 0.0604, 0.5194, 0.9882], ["H", "2a", 0.0443, 0.5762, 0.8186], ["H", "2a", 0.0723, 0.709, 0.5241], ["H", "2a", 0.0752, 0.2955, 0.3402], ["H", "2a", 0.0983, 0.0504, 0.1208], ["H", "2a", 0.1012, 0.5277, 0.6061], ["H", "2a", 0.1402, 0.5265, 0.3726], ["H", "2a", 0.1441, 0.4105, 0.2217], ["H", "2a", 0.1984, 0.7693, 0.0355], ["H", "2a", 0.2155, 0.8958, 0.3904], ["H", "2a", 0.2169, 0.9543, 0.6207], ["H", "2a", 0.2403, 0.7717, 0.8148], ["H", "2a", 0.3296, 0.1178, 0.2725], ["H", "2a", 0.3825, 0.7506, 0.2366], ["H", "2a", 0.4468, 0.3962, 0.3893], ["H", "2a", 0.4506, 0.4524, 0.6213], ["H", "2a", 0.4706, 0.7724, 0.792], ["P", "2a", 0.0723, 0.2145, 0.7632], ["O", "2a", -0.0053, 0.2998, 0.8603], ["O", "2a", 0.0335, 0.2998, 0.6299], ["O", "2a", 0.0416, -0.0014, 0.7686], ["O", "2a", 0.1329, 0.656, 0.6017], ["O", "2a", 0.2458, 0.2683, 0.0695]], "relaxed_in": "r²SCAN+rVV10", "starting_structure": "a measured one from the Crystallography Open Database"}, "ground_state": {"method": "r²SCAN+rVV10", "program": "dft", "energy_above_hull_meV_per_atom": 202, "magnetic_order": "none"}, "notes_on_the_results": {"notes": ["Every transition is moved up by 0.74 eV, which makes the least direct gap 2.88 eV, as in HSE06. The band gap in HSE06 is 2.85 eV, and without phonons nothing is absorbed between the two.", "The transition across r²SCAN+rVV10's least direct gap, at the zone-boundary point k = (0.5, 0, 0), is weak: its Kane energy 2|p|²/m is 0.07 eV, as a mean over polarisations. The first transition at that point whose mean Kane energy is 1 eV or more lies 1.96 eV higher.", "Some polarisation reaches 1 per μm at 2.88 eV, and at 3.36 eV all of them do, a spread of 0.48 eV. The first polarisation lies at 29° from a and the last along b, 90° apart.", "Up to 10 eV, the mean ε₂, smoothed by 0.1 eV, has 6 peaks, of which the lowest in energy and the most prominent are 2.9 at 3.6 eV, 2.8 at 4.0 eV, 2.5 at 4.9 eV and 3.7 at 5.9 eV.", "Sunlight (AM1.5G) offers 2.7 mA/cm² above the band gap of 2.85 eV, of which a film 500 nm thick on a mirror, with no reflection at its front, absorbs 2.5. With only the radiative loss of a perfect absorber with that gap, a film's efficiency would be 5.8%.", "The remaining notes are on the crystal's structure and ground state.", "Its volume ends 8% smaller than in the measured structure from which it began. The calculation leaves out thermal and zero-point expansion."]}, "run_times": {"this_property": ["HSE06 single point with band energies (80 atoms, 18 k-points, bands at 7 k-points): 1.8 min on 32 vCPUs (Intel Xeon).", "r²SCAN+rVV10 single point with independent-particle optics (80 atoms, 24 k-points, 12-point k-mesh for the optics, 307 bands, k·p interpolation between the k-points): 1.9 min on 16 vCPUs (Intel Xeon).", "r²SCAN+rVV10 single point with independent-particle optics (80 atoms, 24 k-points, 1 k-point for the optics, 102 empty bands): 53 s on 16 vCPUs (Intel Xeon).", "Together these used 1.7 vCPU-hours."]}}